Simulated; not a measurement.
{"formula": "Ba2SrBi2", "space_group": "Ibam", "property": "refractive index and optical absorption", "method": {"name": "r²SCAN+rVV10 by independent particles, moved to HSE06's gap, without excitons, local fields, phonons or spin–orbit coupling", "program": "dft", "known_error": "In our test on PbTe, whose gap spin–orbit coupling nearly closes, this method falsely made it a solar cell of 28% efficiency."}, "notes": ["If p, d or f levels of Bi form a band edge, spin–orbit coupling mixes them, which can shrink the spread between polarisations.", "The onsets share the error of HSE06's gap. In our tests on 56 compounds of Tl, Pb or Bi, HSE06 without spin–orbit coupling missed the measured gap by 0.5 eV on average, and was usually too wide.", "Coordinates of k are in the reciprocal axes of the conventional cell.", "The remaining notes are on the crystal's structure and ground state.", "The ground state's two gaps alone don't show whether spin–orbit coupling has inverted the bands.", "Without spin–orbit coupling, the gap in r²SCAN+rVV10 of a compound of Pb, Bi or Po can be far wider than the real one, as it is in PbTe and Bi₂Te₃.", "With spin–orbit coupling a gap in r²SCAN+rVV10 is usually too narrow, unless the bands are inverted, so it needn't be nearer the real one than the gap without."], "caution": "Some of these results are doubtful; see the notes after them.", "values": {"refractive_index_at_long_wavelengths": 2.96, "electronic_permittivity": 8.74, "refractive_index_at_589_nm": 3.9, "refractive_index_at_589_nm_by_polarisation": {"along a": 4.42, "along b": 3.47, "along c": 3.77}, "birefringence_at_long_wavelengths": 0.128, "birefringence_at_589_nm": 0.952, "abbe_number": null, "onset_of_direct_absorption_at_1_per_μm_eV": 1.22, "onset_above_band_gap_eV": 0.44, "onset_of_direct_absorption_at_10_per_μm_eV": 1.94, "direct_absorption_at_589_nm_per_μm": 17, "efficiency_of_an_ideal_solar_cell_0.5_μm_thick_by_direct_absorption_percent": 18.2}, "structure": {"cell": {"a": 8.938, "b": 13.833, "c": 7.432}, "sites": [["Ba", "8j", 0.1425, 0.3555, 0], ["Sr", "4a", 0, 0, 0.25], ["Bi", "8j", 0.2474, 0.6133, 0]], "relaxed_in": "r²SCAN+rVV10", "starting_structure": "a calculated one from the Alexandria database"}, "ground_state": {"method": "r²SCAN+rVV10", "program": "dft", "energy_above_hull_meV_per_atom": 62, "magnetic_order": "none"}, "notes_on_the_results": {"notes": ["Spin–orbit coupling takes much of HSE06's gap, so this spectrum, which lacks it, may be far from the real one.", "Every transition is moved up by 0.23 eV, which makes the least direct gap 1.12 eV, as in HSE06. The band gap in HSE06 is 0.79 eV, and without phonons nothing is absorbed between the two.", "The transition across r²SCAN+rVV10's least direct gap, at the zone-boundary point k = (0, 1, 0), is allowed: its Kane energy 2|p|²/m is 1.17 eV, as a mean over polarisations (0.00 along a, 0.00 along b and 3.5 along c).", "Some polarisation reaches 1 per μm at 1.14 eV, and at 1.68 eV all of them do, a spread of 0.55 eV. By axis, it is first reached at 1.68 eV along a, 1.33 eV along b and 1.14 eV along c.", "Up to 8 eV, the mean ε₂, smoothed by 0.1 eV, has peaks of 12 at 2.7 eV and 10 at 3.7 eV.", "Light of 589 nm lies above the direct gap, so the index there is the real part of a complex one, which we haven't tested and which can change fast with the wavelength. The mean index doesn't rise from 656 nm to 486, where it is 3.62 and 3.57, so it has no Abbe number.", "Sunlight (AM1.5G) offers 55.2 mA/cm² above the band gap of 0.79 eV, of which a film 500 nm thick on a mirror, with no reflection at its front, absorbs 39.6 by direct transitions. With only the radiative loss of a perfect absorber with that gap, a film's efficiency would be 18.2%. With so indirect a gap a real film also absorbs with a phonon's help, as silicon does, and could be far more efficient.", "Spin–orbit coupling, which is left out, narrows the least direct gap by 0.46 eV, and may move the onsets by as much. A solar cell's efficiency could be far from this one.", "Spin–orbit coupling may invert these bands, which would make this spectrum's edge false.", "The remaining notes are on the crystal's structure and ground state.", "Another structure of this formula, one from Alexandria in space group Cmc2_1, lies 27 meV per atom below the crystal."]}, "run_times": {"this_property": ["HSE06 single point (10 atoms, 32 k-points): 18 s on 16 vCPUs (AMD EPYC).", "r²SCAN+rVV10 single point with independent-particle optics (10 atoms, 72 k-points, 36-point k-mesh for the optics, 166 bands, k·p interpolation between the k-points): 2.5 min on 4 vCPUs (Intel Xeon).", "r²SCAN+rVV10 single point with independent-particle optics (10 atoms, 72 k-points, 1 k-point for the optics, 50 empty bands): 79 s on 4 vCPUs (Intel Xeon).", "Together these used 20 vCPU-minutes."]}}